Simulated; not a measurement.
{"formula": "Ta2O5", "space_group": "Cm", "property": "large polarons", "method": {"name": "r²SCAN, by Fröhlich's model and Feynman's solution of it, from the band masses, the Born charges and the vibrations at Γ", "program": "dft", "known_error": "In our tests on six simple semiconductors and halides, the electrons' coupling lay within 20% of the value that follows from measurements in five (listed by Devreese, arXiv:cond-mat/0004497) and was half of it in CuCl (whose measured phonon we took from memory), and holes, edges of d or f bands and compounds of Pb, Bi or Po weren't tested."}, "notes": ["Spin–orbit coupling is left out. Where an edge is made of the levels of Ta, other than s levels, it can change that carrier's mass severalfold, and the other values change with the mass.", "Masses are in electron masses, at the polar phonons' energy from each band edge, and α is the Fröhlich coupling. The model leaves out short-range forces, which can trap a carrier whatever its α.", "Here k is in the reciprocal vectors of the cell that is given.", "The remaining notes are on the crystal's structure and ground state.", "In a wide-gap oxide of Ti, V, Nb, Ta, Mo or W, the gap in r²SCAN is typically 0 to 15% below the measured edge of absorption, by our tests."], "caution": "Some of these results are doubtful; see the notes after them.", "values": {"electron_frohlich_coupling": 4.16, "electron_polaron_binding_meV": 329, "electron_polaron_mass_m_e": 10, "hole_frohlich_coupling": 3.91, "hole_polaron_binding_meV": 306, "hole_polaron_mass_m_e": 8.8, "mean_longitudinal_polar_phonon_meV": 74}, "structure": {"cell": {"a": 12.646, "b": 6.989, "c": 7.149, "beta": 121.84}, "sites": [["Ta", "2a", 0, 0, 0], ["Ta", "2a", 0.0483, 0, 0.5536], ["Ta", "2a", 0.4796, 0, 0.4523], ["Ta", "2a", 0.5438, 0, 0.0457], ["Ta", "4b", 0.2739, 0.2641, 0.0405], ["O", "2a", 0.0739, 0, 0.3191], ["O", "2a", 0.3158, 0, 0.161], ["O", "2a", 0.5091, 0, 0.7393], ["O", "2a", 0.5946, 0, 0.3662], ["O", "2a", 0.7285, 0, 0.1449], ["O", "2a", 0.8262, 0, 0.9457], ["O", "2a", 0.9562, 0, 0.7042], ["O", "4b", 0.1249, 0.208, 0.0603], ["O", "4b", 0.165, 0.1949, 0.737], ["O", "4b", 0.4238, 0.2005, 0.9943], ["O", "4b", 0.4255, 0.269, 0.3751]], "relaxed_in": "r²SCAN", "starting_structure": "a calculated one from the Materials Project"}, "ground_state": {"method": "r²SCAN", "program": "dft", "energy_above_hull_meV_per_atom": 56, "magnetic_order": "none"}, "notes_on_the_results": {"notes": ["ε∞ is 4.83 and ε₀ is 28.7, and 1/ε∞ − 1/ε₀, as a mean over directions, is 0.172. The longitudinal polar modes that screen most lie between 34 and 111 meV. One mean stands for them only roughly.", "Electrons, at a point near k = (0, 0.39, 0.49): the conductivity mass is 3.6, and α uses ⟨√m⟩² = 3.0. Summed over the polar modes, α is 4.16, and with a mean phonon of 74 meV the length √(ħ/2mω) is 4.1 Å. The polaron is bound by 329 meV, and its mass is 10. So heavy a carrier, with so short a length, may really be a small polaron, which this model doesn't describe.", "Holes, at a point near k = (0.71, 0, −0.7): the conductivity mass is 3.4, and α uses ⟨√m⟩² = 2.6. Summed over the polar modes, α is 3.91, and with a mean phonon of 74 meV the length √(ħ/2mω) is 4.5 Å. The polaron is bound by 306 meV, and its mass is 8.8. So heavy a carrier, with so short a length, may really be a small polaron, which this model doesn't describe.", "Each band within 0.12 eV of an edge is calculated out to 0.4 Å⁻¹ from it, and interpolated smoothly between the calculated directions. The conductivity mass is from the carriers' mean squared speed in those bands, by Boltzmann's weights. Their kT is set to two fifths of the phonons' energy, so that a parabolic band's current would be carried at that energy.", "For the coupling and the range of masses, a band is taken as a parabola in each direction, which understates α and the polaron's mass where it flattens further out. Where it doesn't reach the phonons' energy, the parabola is fitted where it comes nearest to that, and is rough. In the coupling, a split-off band counts by its Boltzmann factor at 300 K, or is left out if it's over 0.04 eV away and flat in some direction. A polaron's mass is the conductivity mass times the factor that Feynman's whole solution gives for the ellipsoid that best fits its band.", "The remaining notes are on the crystal's structure and ground state.", "The crystal lies 56 meV per atom above another structure of this formula, one built by analogy with a form of Nb₂O₅, in space group C2/c.", "Another structure of this formula, one from the Materials Project in space group C2/m, lies 42 meV per atom below the crystal."]}, "run_times": {"this_property": ["r²SCAN DFPT Γ-point phonons, permittivity and Born charges with their ground state (21 atoms, 48 k-points, further k-points of its own for the field's response): 69 s on 16 vCPUs (AMD EPYC).", "r²SCAN single point with band energies, 3 runs (21 atoms, 48 k-points): from 10 s (bands at 27 k-points) to 46 s (bands at 392 k-points) on 16 vCPUs (AMD EPYC), summing to 94 s.", "r²SCAN single point with band energies, 3 runs (21 atoms, 48 k-points): from 22 s (bands at 6 k-points) to 22 s (bands at 10 k-points) on 4 vCPUs (AMD EPYC), summing to 66 s.", "Together these used 48 vCPU-minutes."]}}